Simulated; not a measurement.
{"formula": "Na(C2H5O2N)(NO3)", "space_group": "Cc", "property": "refractive index and optical absorption", "method": {"name": "r²SCAN by independent particles, moved to HSE06's gap, without excitons, local fields, phonons or spin–orbit coupling", "program": "dft", "known_error": "In our tests on 54 crystals with direct gaps over 1.2 eV, it missed the refractive index measured below the gap by 3% on average, while Abbe numbers were about a quarter too high, and absorption near the edge was often only half the measured."}, "notes": ["Local fields, which are strong in a molecule or a molecular ion, would lower the index most along its bonds, and can halve the birefringence, though they hardly changed a carbonate's.", "The nitrate ion also absorbs light near 4.1 eV, by an excitation within the ion, which a band gap leaves out (in water at 303 nm: Holliman et al., 2017, Sci. Rep. 7, 11105).", "Coordinates of k are in the reciprocal axes of the conventional cell.", "The remaining notes are on the crystal's structure and ground state.", "The gap in r²SCAN is typically 20 to 30% too narrow, by our tests."], "caution": "Some of these results are doubtful; see the notes after them.", "structure": {"cell": {"a": 14.257, "b": 5.23, "c": 9.041, "beta": 119.05}, "sites": [["Na", "4a", 0, 0.2454, 0], ["C", "4a", 0.2216, 0.3073, 0.7894], ["C", "4a", 0.2416, 0.4084, 0.2853], ["O", "4a", 0.0083, 0.0333, 0.277], ["O", "4a", 0.1835, 0.2959, 0.1479], ["O", "4a", 0.3158, 0.3088, 0.4169], ["O", "4a", 0.4831, 0.2378, 0.9551], ["O", "4a", 0.4901, 0.0542, 0.7456], ["N", "4a", 0.2855, 0.1978, 0.9607], ["N", "4a", 0.4938, 0.2529, 0.8253], ["H", "4a", 0.1369, 0.271, 0.7438], ["H", "4a", 0.2436, 0.2099, 0.7039], ["H", "4a", 0.2473, 0.2233, 0.0324], ["H", "4a", 0.2989, 0.0034, 0.9513], ["H", "4a", 0.3584, 0.2875, 1.0208]], "relaxed_in": "r²SCAN", "starting_structure": "a measured one from the Crystallography Open Database"}, "values": {"refractive_index_at_long_wavelengths": 1.54, "electronic_permittivity": 2.38, "refractive_index_at_589_nm": 1.56, "refractive_index_at_589_nm_by_polarisation": {"at 18° from a": 1.46, "along b": 1.6, "at 11° from c": 1.61}, "birefringence_at_long_wavelengths": 0.146, "birefringence_at_589_nm": 0.156, "abbe_number": 51, "onset_of_direct_absorption_at_1_per_μm_eV": 6.0, "onset_above_band_gap_eV": 0.62, "onset_of_direct_absorption_at_10_per_μm_eV": 6.93, "direct_absorption_at_589_nm_per_μm": 0, "efficiency_of_an_ideal_solar_cell_0.5_μm_thick_by_direct_absorption_percent": 0.0}, "ground_state": {"method": "r²SCAN", "program": "dft", "energy_above_hull_meV_per_atom": 343, "magnetic_order": "none"}, "notes_on_the_results": {"notes": ["Every transition is moved up by 1.50 eV, which makes the least direct gap 5.38 eV, as in HSE06. That is also its band gap.", "The transition across r²SCAN's least direct gap, at the zone-boundary point k = (1, 0, 0), is forbidden or nearly so: its Kane energy 2|p|²/m is under 0.01 eV. The first transition at that point whose mean Kane energy is 1 eV or more lies 1.64 eV higher.", "Direct absorption that is under 1 per μm, but can still matter in a thick piece, begins at the least direct gap of 5.38 eV.", "Some polarisation reaches 1 per μm at 5.76 eV, but from 5.80 to 5.99 eV none does, and only at 6.56 eV do they all. The first polarisation lies along b and the last nearly perpendicular to the bc plane, 90° apart. In between, the strongest absorption falls back to 0.63 per μm, at 5.91 eV.", "Up to 12 eV, the mean ε₂, smoothed, has peaks of 5.8 at 7.3 eV, 3.1 at 8.4 eV and 1.8 at 10.5 eV.", "A weaker band lies below the main absorption, and the onset at 1 per μm may be either's.", "The onsets share the error of HSE06's gap. In our tests on crystals other than halides to which it gave 4 to 6 eV, HSE06 missed 14 measured band gaps by 0.4 eV on average, nearly always too narrow, and 28 edges of absorption by as much, either way."]}, "run_times": {"this_property": ["HSE06 single point with band energies (30 atoms, 24 k-points, bands at 3 k-points): 32 s on 16 vCPUs (AMD EPYC).", "r²SCAN single point with independent-particle optics (30 atoms, 60 k-points, 73 empty bands): 16 min on 4 vCPUs (AMD EPYC).", "r²SCAN single point with independent-particle optics (30 atoms, 60 k-points, 1 k-point for the optics, 46 empty bands): 14 s on 16 vCPUs (AMD EPYC).", "Together these used 74 vCPU-minutes."]}}